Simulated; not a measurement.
{"formula": "Ti2PS2", "space_group": "R-3m", "property": "optical response and colour of a metal", "method": {"name": "r²SCAN+rVV10", "program": "dft", "known_error": "In our tests on 21 metals, its reflectance near 633 nm missed the measured one by 4 percentage points in the median, but by 19 to 28 in copper, TiN and AuAl₂, and in an earlier test by 38 in VN."}, "notes": ["The spectrum is that of independent particles, without local fields or spin–orbit coupling. The free electrons' damping isn't calculated, but taken as 0.1 eV. The transitions between bands are smeared by 0.1 eV, and their lifetimes, which would smooth peaks and dips, are left out.", "A reflectance is a flat surface's at normal incidence, and the colour is that of its mirror reflection in daylight. They and ε are means over polarisations. The film is free-standing and has that mean ε, and the sunlight is AM1.5G. The sphere is far smaller than the wavelength, and a value for a range is a mean over photon energy. The dip is the lowest clear local minimum from 390 to 750 nm, and its place is only rough.", "Local fields would change ε most for light polarised perpendicular to its layers.", "The lowest plasmon is taken as the first energy at which ε₁ rises through zero with an ε₂ under 2, or under 5 if that zero is sharp. The strongest peak of energy loss can lie far higher."], "structure": {"cell": {"a": 3.444, "c": 25.898}, "sites": [["Ti", "6c", 0, 0, 0.3905], ["P", "3a", 0, 0, 0], ["S", "6c", 0, 0, 0.2227]], "relaxed_in": "r²SCAN+rVV10", "starting_structure": "a calculated one from the Alexandria database"}, "values": {"unscreened_plasma_energy_of_free_electrons_eV": 3.31, "least_unscreened_plasma_energy_over_polarisations_eV": 1.47, "polarisation_of_plasmon_and_onset": "across c", "lowest_plasmon_eV": 7.2, "interband_onset_eV": null, "reflectance_percent": {"450 nm": 37, "550 nm": 35, "633 nm": 39, "650 nm": 39}, "permittivity_at_633_nm": {"ε1": 4.6, "ε2": 10}, "dip_in_reflectance": {"wavelength_nm": 530, "reflectance_percent": 35}, "interband_ε2": {"0.5 eV": 19, "0.75 eV": 21, "1 eV": 22, "1.25 eV": 15, "1.5 eV": 11, "2 eV": 10, "3 eV": 10, "5 eV": 7.6}, "colour_CIELAB": {"L*": 67, "a*": 3, "b*": -1, "C*": 3}, "sunlight_absorbed_by_an_opaque_piece_percent": 56, "daylight_through_a_10_nm_film_percent": 41, "width_of_hyperbolic_range_eV": 0.13, "absorption_of_a_small_sphere_in_water_um2_per_um3": {"400 to 700 nm": 13, "700 to 1350 nm": 8.1}, "mean_interband_ε2_from_800_to_2500_nm": 18}, "ground_state": {"method": "r²SCAN+rVV10", "program": "dft", "energy_above_hull_meV_per_atom": 73, "magnetic_order": "none"}, "notes_on_the_results": {"notes": ["The free electrons' plasma energy is 3.31 eV (3.9 across c and 1.5 along c). The plasmon is given for light polarised across c, where the crystal conducts best. That polarisation's ε₁ first rises through zero at 1.30 eV, but with an ε₂ of 15 that is too damped to count as a plasmon. The lowest zero that is sharp, or has little loss, is the plasmon at 7.20 eV. By axis, the lowest plasmons are: 7.20 eV (a zero at 1.30 eV is too damped) across c and 7.31 eV (a zero at 0.26 eV is too damped) along c.", "Up to 8 eV, the mean ε₂ of the transitions between bands has local peaks of 22 at 0.9 eV and 15 at 3.5 eV. For light polarised across c, the ε₂ of the transitions between bands is already over 1 at 0.3 eV, the lowest energy that is looked at, so no onset is given. A clear window, in which it stays under 1 just above the plasmon, is looked for only where the plasmon lies under 5 eV.", "At 633 nm, by axis, ε is 2.3 + 12i across c and 9.4 + 6.8i along c. Depending on the polarisation, it reflects 43% across c and 32% along c, a contrast of 11 points.", "The absorption of a small sphere of it in water has no strong, clear peak between 0.5 and 5 eV, but rises to 71 μm² per μm³ by 5 eV. The sphere's plasmon needs ε₁ near −3.5 and a small ε₂.", "From 0.31 eV to 0.44 eV the crystal is hyperbolic: ε₁ is negative for one polarisation and positive for another, and in both larger in size than ε₂. The loss matters least at 0.34 eV, where ε is −84 + 50i across c and 13 + 8.1i along c. Its lower end is set by the positive ε₁, and just beyond it ε is 8.1 + 8.6i along c. Its upper end is set by the negative ε₁, and just beyond it ε is −36 + 37i across c."]}, "run_times": {"this_property": ["r²SCAN+rVV10 single point with independent-particle optics (5 atoms, 784 k-points, 59 bands, k·p interpolation between the k-points): 32 s on 4 vCPUs (AMD EPYC)."]}}